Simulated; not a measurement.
{"formula": "GaGeTe", "space_group": "R-3m", "property": "self-trapping of a carrier as a small polaron", "of": {"carrier": "electron"}, "method": {"name": "r²SCAN+rVV10 supercell at one k-point, searched from several distortions in PBEsol, with the carrier's self-interaction avoided by taking its energy from an orbital of the distorted, neutral cell and its forces from a run with a twentieth of it", "program": "VASP 6.6.1, with our DFT code for the permittivities", "known_error": "In 34 cases in oxides and halides, of which only three were free holes, it agreed with measurement on whether a carrier traps itself."}, "notes": ["A starting distortion around a single atom was calculated for Ga, and for no other element.", "The values leave out spin–orbit coupling.", "The remaining notes are on the crystal's structure and ground state.", "Without spin–orbit coupling, a narrow gap in r²SCAN+rVV10 of a compound of Sb, Te, Hg or Tl can be too wide as well as too narrow."], "structure": {"cell": {"a": 4.05, "c": 35.078}, "sites": [["Ga", "6c", 0, 0, 0.2472], ["Ge", "6c", 0, 0, 0.178], ["Te", "6c", 0, 0, 0.3835]], "relaxed_in": "r²SCAN+rVV10", "starting_structure": "a calculated one from the Materials Project"}, "values": {"trapping_energy_eV": 0.0}, "ground_state": {"method": "r²SCAN+rVV10", "program": "our DFT code", "energy_above_hull_meV_per_atom": 0, "magnetic_order": "none"}, "notes_on_the_results": {"notes": ["The supercell has 48 atoms, and its images lie 10.7 Å apart. In that cell, at one mean-value k-point, away from Γ, VASP relaxed two starting distortions with PBEsol, in which none bound the electron, and then the likeliest of them with r²SCAN+rVV10. In r²SCAN+rVV10, at that k-point, the undistorted cell's lowest empty orbital is 52% on Ga, 35% on Te and 13% on Ge, counting only what lies within spheres about the atoms, which would miss much of it if it is s-like.", "No self-trapped electron was found. From the likeliest starting structure it spread too far to count as localised in both functionals, even when the forces that it exerts on the atoms were artificially increased. So the trapping energy is given as 0. A large polaron, wider than the cell, isn't ruled out."]}, "run_times": {"this_property": ["Our DFT code, r²SCAN single point, 2 runs (6 atoms): 6 s (64 k-points) and 7 s (338 k-points) on 4 vCPUs (AMD EPYC).", "Our DFT code, r²SCAN single point with band energies, 2 runs (6 atoms, 169 k-points): 9 s (bands at 14 k-points) and 13 s (bands at 88 k-points) on 4 vCPUs (AMD EPYC).", "Our DFT code, r²SCAN DFPT permittivity and Born charges with their ground state (6 atoms, 64 k-points): 5.6 min on 4 vCPUs (AMD EPYC).", "Our DFT code, r²SCAN DFPT Γ-point phonons with their ground state (6 atoms, 64 k-points): 9.0 min on 4 vCPUs (AMD EPYC)."]}}